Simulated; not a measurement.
{"material": "amorphous Ga₉₀Hf₁₀ oxide", "family": "amorphous oxide semiconductors", "design": {"base": "Ga", "second": "Hf", "second_percent": 10, "third": null, "third_percent": 0, "fourth": null, "fourth_percent": 0}, "nominal_atomic_percent": {"Ga": 35.29, "Hf": 3.92, "O": 60.78}, "method": "One cell of this glass, which learned potentials quenched from the melt and DFT then relaxed. One cell's values scatter about the glass's. Springs kept the hot anions from pairing. So fast a quench leaves more disorder than a real glass has, and the composition may really crystallise or unmix. VASP then calculated the cells in r²SCAN+rVV10 at one k-point, without spin. A cell counts as relaxed if no force is over 0.15 eV/Å. A learned potential proposes how the ions follow a strain or a field, and directions in which it slides are pinned. That can leave one cell's modulus a fifth too high. The moduli are Voigt's averages, an upper bound. Neighbours are counted within 1.32 times the cation's usual distance to its three nearest anions, and their means are over the cations. The mean bond length averages each kind of bond's median. The formation energy is from the elements' crystals and molecules, whose runs had their own cutoff and k-meshes, with no correction. The electrons' responses are plain r²SCAN's. The spectrum is of independent electrons on a finer mesh, with the empty bands raised by HSE06's shift. Tauc's line is fitted where α is 30,000 to 200,000 per cm, and no gap is given where it ends well below the cells' lowest transitions. The index is at 633 nm, from ε∞ in a finite field, with that spectrum's dispersion.", "check_against_measurements": {"summary": "Against measurements on dense films and bulk glasses of oxides and oxynitrides, this method's mean error, and its root-mean-square error in a change, were: density 1% low and 5% (45 cases); Young's modulus 18% low and 21% (29 cases); index 1% high and 3% (34 cases); dielectric constant κ 3% low and 37% (76 cases); Tauc gap 13% low and 23% (31 cases, and 1 with no value). Over amorphous materials of all sorts, they were 1% high and 2% for 50 bond lengths, and 1% high and 13% for 53 coordination numbers. No formation energy or thermal conductivity was compared.", "properties": {"density": {"bar": "met", "least_change_taken_as_resolved": "12%"}, "Young's modulus": {"bar": "missed, with an error in a change of 21% (23% among films), against a bar of 11% and 64% for predicting no change", "least_change_taken_as_resolved": "26%"}, "refractive index": {"bar": "missed, with an error in a change of 4.1% among films, against a bar of 3.5% and 19% for predicting no change", "least_change_taken_as_resolved": "7%"}, "dielectric constant κ": {"bar": "missed, with an error in a change of 37% (45% among films), against a bar of 15% and 90% for predicting no change", "least_change_taken_as_resolved": "57%"}, "mean bond length": {"bar": "missed, with an error in a change of 2.7% among films, against a bar of 2% and 22% for predicting no change", "least_change_taken_as_resolved": "4%"}, "mean coordination number": {"bar": "missed, with an error in a change of 13% (15% among films), against a bar of 10% and 69% for predicting no change", "least_change_taken_as_resolved": "17%"}}}, "atoms_in_the_cell": {"Ga": 36, "Hf": 4, "O": 62}, "density_g_per_cm3": 5.745, "youngs_modulus_gpa": 127.638, "mean_coordination": 4.85, "mean_bond_length_angstrom": 1.931, "formation_energy_ev_per_atom": -2.197, "static_dielectric_constant": 11.868, "refractive_index": 1.911, "bulk_modulus_gpa": 118.579, "shear_modulus_gpa": 48.326, "electronic_dielectric_constant": 3.55, "hse06_gap_between_levels_at_gamma_ev": 3.507, "failures": [], "structure_from_the_learned_potential": {"cubic_cell_side_angstrom": 10.687, "positions_angstrom": {"Ga": [[5.901, 9.733, 3.256], [9.869, 4.811, 1.607], [4.098, 1.926, 3.227], [6.672, 0.365, 7.775], [7.653, 1.998, 2.546], [1.991, 10.436, 7.259], [7.072, 7.578, 5.437], [4.23, 6.197, 10.291], [1.925, 4.114, 2.732], [9.659, 1.904, 7.34], [4.341, 5.452, 2.894], [4.401, 1.033, 6.219], [7.598, 5.006, 7.252], [10.145, 4.965, 8.455], [1.225, 2.054, 8.936], [2.318, 5.055, 8.453], [0.894, 6.56, 0.092], [5.708, 8.731, 0.241], [3.951, 0.906, 9.688], [2.635, 10.083, 2.866], [9.619, 5.852, 4.754], [1.349, 7.265, 6.468], [7.945, 7.537, 2.362], [1.45, 7.376, 3.247], [8.568, 10.085, 0.768], [3.907, 8.561, 5.186], [2.066, 2.874, 5.872], [7.857, 0.699, 5.072], [2.837, 9.176, 10.476], [10.084, 10.067, 3.357], [9.627, 9.497, 6.704], [5.235, 3.501, 0.973], [10.21, 2.738, 4.138], [7.359, 5.709, 10.472], [5.834, 2.927, 8.763], [0.103, 9.644, 9.502]], "Hf": [[7.569, 8.026, 8.533], [4.57, 5.458, 6.444], [8.509, 2.548, 10.325], [0.931, 1.36, 1.183]], "O": [[6.222, 0.718, 5.961], [0.985, 3.754, 8.346], [8.264, 6.099, 1.31], [2.343, 1.348, 2.721], [0.816, 9.05, 6.732], [7.543, 8.995, 10.428], [10.247, 5.32, 10.346], [8.139, 6.889, 4.098], [8.38, 8.123, 6.581], [9.002, 9.036, 2.231], [0.878, 6.214, 7.886], [6.134, 6.996, 9.906], [2.553, 5.845, 2.954], [3.715, 3.634, 2.414], [0.526, 6.824, 4.862], [6.824, 3.967, 10.222], [10.433, 2.182, 10.245], [8.279, 5.94, 8.771], [5.847, 2.469, 2.368], [9.386, 8.986, 8.575], [2.064, 10.127, 1.125], [3.821, 2.299, 5.049], [10.284, 1.172, 2.836], [2.312, 1.63, 10.314], [7.267, 0.22, 3.35], [9.201, 5.166, 6.4], [2.408, 5.573, 10.331], [1.32, 3.441, 4.305], [4.139, 5.601, 8.524], [8.563, 3.398, 1.464], [7.865, 1.056, 0.885], [4.607, 2.72, 10.136], [6.263, 8.366, 2.057], [6.416, 6.519, 6.814], [9.275, 10.11, 4.971], [2.895, 4.39, 6.626], [3.4, 10.143, 6.007], [0.993, 9.253, 3.482], [0.706, 3.485, 1.58], [3.981, 7.858, 0.321], [2.349, 1.615, 7.234], [0.336, 6.623, 1.866], [3.212, 8.321, 3.502], [6.235, 9.327, 8.03], [2.838, 10.12, 8.877], [3.248, 7.181, 6.242], [7.18, 1.625, 9.028], [10.322, 10.458, 0.364], [6.056, 3.98, 7.247], [0.013, 2.234, 5.92], [4.876, 1.31, 8.034], [8.519, 0.5, 7.009], [0.289, 0.494, 8.243], [8.339, 2.346, 4.307], [4.717, 10.297, 0.067], [1.21, 8.224, 9.972], [5.079, 5.595, 4.519], [8.988, 3.371, 8.294], [9.797, 4.554, 3.507], [5.748, 8.676, 4.833], [4.393, 0.032, 3.297], [5.114, 5.383, 1.155]]}}, "structure_relaxed_by_dft": {"cubic_cell_side_angstrom": 10.681, "positions_angstrom": {"Ga": [[5.904, 9.73, 3.261], [9.857, 4.814, 1.602], [4.103, 1.942, 3.227], [6.654, 0.342, 7.773], [7.659, 1.997, 2.547], [1.982, 10.44, 7.246], [7.065, 7.556, 5.443], [4.235, 6.188, 10.279], [1.932, 4.123, 2.709], [9.656, 1.893, 7.341], [4.357, 5.482, 2.884], [4.382, 1.051, 6.218], [7.599, 4.968, 7.261], [10.128, 4.98, 8.425], [1.213, 2.065, 8.939], [2.322, 5.042, 8.442], [0.89, 6.543, 0.089], [5.704, 8.71, 0.243], [3.94, 0.903, 9.692], [2.639, 10.092, 2.881], [9.624, 5.849, 4.759], [1.366, 7.265, 6.468], [7.944, 7.534, 2.365], [1.454, 7.38, 3.242], [8.573, 10.078, 0.75], [3.918, 8.557, 5.194], [2.047, 2.887, 5.868], [7.851, 0.702, 5.08], [2.838, 9.164, 10.485], [10.073, 10.069, 3.353], [9.618, 9.485, 6.706], [5.231, 3.499, 0.978], [10.208, 2.745, 4.131], [7.338, 5.706, 10.477], [5.822, 2.914, 8.756], [0.124, 9.641, 9.491]], "Hf": [[7.567, 8.009, 8.528], [4.58, 5.445, 6.442], [8.488, 2.556, 10.311], [0.928, 1.36, 1.183]], "O": [[6.202, 0.714, 5.955], [0.964, 3.752, 8.319], [8.264, 6.099, 1.307], [2.337, 1.368, 2.728], [0.816, 9.046, 6.728], [7.543, 8.976, 10.417], [10.24, 5.297, 10.331], [8.145, 6.882, 4.101], [8.385, 8.096, 6.585], [9.003, 9.032, 2.224], [0.888, 6.224, 7.893], [6.122, 6.998, 9.888], [2.561, 5.858, 2.939], [3.729, 3.654, 2.401], [0.541, 6.819, 4.861], [6.812, 3.961, 10.204], [10.413, 2.176, 10.231], [8.27, 5.938, 8.771], [5.848, 2.457, 2.369], [9.38, 8.988, 8.582], [2.071, 10.139, 1.132], [3.816, 2.331, 5.046], [10.268, 1.186, 2.833], [2.305, 1.639, 10.316], [7.279, 0.218, 3.346], [9.22, 5.164, 6.416], [2.41, 5.555, 10.324], [1.318, 3.471, 4.294], [4.158, 5.575, 8.518], [8.545, 3.399, 1.458], [7.866, 1.054, 0.874], [4.593, 2.714, 10.138], [6.256, 8.348, 2.064], [6.413, 6.498, 6.832], [9.275, 10.105, 4.974], [2.892, 4.391, 6.63], [3.386, 10.145, 5.994], [0.993, 9.254, 3.476], [0.701, 3.484, 1.568], [3.971, 7.839, 0.346], [2.366, 1.623, 7.232], [0.326, 6.618, 1.866], [3.224, 8.319, 3.502], [6.21, 9.291, 8.015], [2.805, 10.118, 8.881], [3.265, 7.175, 6.257], [7.172, 1.602, 9.035], [10.336, 10.457, 0.366], [6.044, 3.951, 7.225], [0.025, 2.231, 5.915], [4.867, 1.298, 8.038], [8.502, 0.493, 7.013], [0.279, 0.51, 8.225], [8.333, 2.354, 4.32], [4.717, 10.28, 0.061], [1.212, 8.211, 9.981], [5.093, 5.614, 4.518], [8.949, 3.37, 8.276], [9.773, 4.551, 3.504], [5.756, 8.675, 4.839], [4.4, 0.048, 3.3], [5.144, 5.392, 1.145]]}}, "run_times": ["melt and quench on the learned potential PET-MAD-S 1.6 (with VASP's single points, to correct its pressure), 6 runs (102 atoms): 2,341 to 4,854 s each on 16 vCPUs (AMD EPYC).", "r²SCAN+rVV10 relaxation in VASP, 6 runs (102 atoms): 595 to 2,728 s each on 16 vCPUs (AMD EPYC, Intel Xeon).", "r²SCAN response to a field in VASP, 4 runs (102 atoms): 2,086 to 2,915 s each on 16 vCPUs (AMD EPYC).", "r²SCAN+rVV10 force constants in VASP, 4 runs (102 atoms): 1,208 to 1,835 s each on 16 vCPUs (AMD EPYC, Intel Xeon).", "r²SCAN+rVV10 elastic constants in VASP, 6 runs (102 atoms): 1,759 to 3,531 s each on 16 vCPUs (AMD EPYC).", "HSE06 levels in VASP, 4 runs (102 atoms): 253 to 617 s each on 16 vCPUs (AMD EPYC, Intel Xeon).", "r²SCAN optical spectrum in VASP, 4 runs (102 atoms): 2,118 to 3,299 s each on 16 vCPUs (AMD EPYC, Intel Xeon)."]}